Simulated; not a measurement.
{"formula": "ZnAl2S4", "space_group": "Fd-3m", "property": "lattice thermal conductivity", "of": {"temperature_K": 600}, "method": {"name": "the phonons' Boltzmann equation with three-phonon, four-phonon and isotope scattering, and wave-like tunnelling between branches, on forces from r²SCAN", "program": "The DFT code, phono3py 4.13 and FourPhonon 1.3, with our own scripts for the force constants", "known_error": "In our test of r²SCAN near 300 K on 44 crystals that are bonded in three dimensions, it lay typically 13% above single crystals' measured values and 50% above polycrystals', and one in ten was off by a factor of 2."}, "notes": ["The conductivity is a mean over directions, for the perfect lattice as it is at 0 K, whether or not that survives to this temperature.", "The force constants were fitted to the forces in 44 randomly displaced supercells, with Born charges found by perturbation theory with r²SCAN.", "The strongest bonds set the cubic forces' share, which says little of a loosely held atom.", "The carriers' medians are weighted by the heat that each mode carries, and that of the free path needn't be the product of the other two. These medians follow whichever modes still carry the heat, so more scattering can raise them.", "Branches are counted from the lowest at each wavevector.", "The phonons' mesh has 729 wavevectors, and a listed mode's share of the heat is that of all its equivalent wavevectors together. The modes nearest Γ also stand for the longer waves that the mesh misses, so their shares, and those of the lowest frequencies, depend on the mesh.", "Tunnelling between branches is in the conductivity, and is left out of the shares of the heat and of the medians.", "The grains' walls are taken to scatter every phonon.", "Wavevectors q are in the reciprocal axes of the conventional cell.", "The remaining notes are on the crystal's structure and ground state.", "The gap in r²SCAN is typically 20 to 30% too narrow, by our tests."], "values": {"conductivity_W_per_m_K": 5.6, "isotopically_pure_conductivity_W_per_m_K": 5.6, "conductivity_in_100_nm_grains_W_per_m_K": 3.7, "frequency_below_which_heat_is_carried_in_100_nm_grains_cm-1": {"50%": 83, "90%": 232}, "percent_of_heat_by_the_lowest_three_branches_in_100_nm_grains": 71, "lattice_thermal_diffusivity_mm2_per_s": 2.5, "isochoric_heat_capacity_MJ_per_m3_K": 2.22, "heat_carriers": {"median_free_path_nm": 52, "median_speed_km_per_s": 3.8, "median_lifetime_ps": 11, "percent_of_heat_capacity_that_carries_half_the_heat": 0.49}, "frequency_below_which_heat_is_carried_cm-1": {"50%": 63, "90%": 191}, "percent_of_heat_by_frequency_cm-1": {"0 to 25": 9, "25 to 50": 34, "50 to 75": 20, "75 to 100": 16, "100 to 125": 6, "125 to 150": 2, "150 to 175": 4, "175 to 200": 3, "200 to 225": 2, "225 to 250": 2, "over 250": 5}, "percent_of_heat_by_branch": {"1": 24, "2": 33, "3": 24, "4": 1, "5": 1, "6": 0, "7 to 42": 17}, "modes_that_carry_the_most_heat": [{"branch": 3, "at": "q = (1/9, 1/9, 1/9)", "equivalent_wavevectors": 8, "frequency_cm-1": 49, "speed_km_per_s": 7.4, "lifetime_ps": 28, "percent_of_heat": 9.9}, {"branch": 2, "at": "q = (1/3, 1/9, 1/9)", "equivalent_wavevectors": 24, "frequency_cm-1": 51, "speed_km_per_s": 3.9, "lifetime_ps": 23, "percent_of_heat": 4.8}, {"branch": 2, "at": "q = (2/9, 2/9, 0)", "equivalent_wavevectors": 12, "frequency_cm-1": 48, "speed_km_per_s": 4.4, "lifetime_ps": 32, "percent_of_heat": 4.7}, {"branch": 1, "at": "q = (2/9, 0, 0)", "equivalent_wavevectors": 6, "frequency_cm-1": 34, "speed_km_per_s": 4.4, "lifetime_ps": 49, "percent_of_heat": 4.3}, {"branch": 2, "at": "q = (2/9, 0, 0)", "equivalent_wavevectors": 6, "frequency_cm-1": 34, "speed_km_per_s": 4.4, "lifetime_ps": 49, "percent_of_heat": 4.3}, {"branch": 2, "at": "q = (1/9, 1/9, 1/9)", "equivalent_wavevectors": 8, "frequency_cm-1": 23, "speed_km_per_s": 3.5, "lifetime_ps": 54, "percent_of_heat": 4.3}, {"branch": 1, "at": "q = (1/9, 1/9, 1/9)", "equivalent_wavevectors": 8, "frequency_cm-1": 23, "speed_km_per_s": 3.5, "lifetime_ps": 54, "percent_of_heat": 4.3}, {"branch": 3, "at": "q = (1/3, 1/9, 1/9)", "equivalent_wavevectors": 24, "frequency_cm-1": 84, "speed_km_per_s": 6.3, "lifetime_ps": 6.4, "percent_of_heat": 3.6}], "heat_capacity_weighted_anharmonic_linewidth_percent_of_frequency": 3.2, "cubic_forces_at_classical_thermal_displacements_percent_of_harmonic": 22, "four_phonon_percent_of_heat_carrying_phonons_scattering": 8, "tunnelling_percent_of_conductivity": 10}, "structure": {"origin_choice": 2, "cell": {"a": 10.017}, "sites": [["Zn", "8a", 0.125, 0.125, 0.125], ["Al", "16d", 0.5, 0.5, 0.5], ["S", "32e", 0.2593, 0.2593, 0.2593]], "relaxed_in": "r²SCAN", "starting_structure": "a measured one from the Crystallography Open Database"}, "ground_state": {"method": "r²SCAN", "program": "dft", "energy_above_hull_meV_per_atom": 0, "magnetic_order": "none"}, "notes_on_the_results": {"notes": ["The conductivity would be 8% higher without four-phonon scattering, and unchanged in the relaxation-time approximation.", "Our own correction for the longest sound waves, which phono3py's mesh samples poorly, gives 14% of the conductivity.", "Tunnelling isn't calculated again for the mean values without four-phonon scattering, with one isotope of each element and in grains, but is held at 0.59 W/(m K).", "By the fitted force constants, the lowest optical mode at Γ is 127 cm⁻¹, with 51% of its kinetic energy on Zn, 30% on S and 19% on Al; and the lowest mode of the waves that double the cell, at L, is 81 cm⁻¹, moving the atoms mostly across the wavevector, with 46% of its kinetic energy on S, 30% on Zn and 24% on Al.", "A separate calculation of its harmonic spectrum, by frozen waves, found no imaginary mode at its own wavevectors."]}, "run_times": {"this_property": ["Drawing of randomly displaced supercells: 1 s on 4 vCPUs (AMD EPYC).", "r²SCAN single point, 48 runs: from 8 s (42 atoms, 9 k-points) to 25 s (70 atoms, 12 k-points) on 16 vCPUs (AMD EPYC), summing to 10 min.", "r²SCAN DFPT permittivity and Born charges with their ground state (14 atoms, 4×4×4 k-mesh, further k-points of its own for the field's response): 13 s on 16 vCPUs (AMD EPYC).", "phono3py and FourPhonon, phonon Boltzmann transport with three-phonon scattering and randomly sampled four-phonon processes, after a fit of force constants to given forces (14 atoms, 729 three-phonon q-points): 87 s on 16 vCPUs (Intel Xeon).", "Together these used 3.2 vCPU-hours."]}}